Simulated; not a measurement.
{"formula": "BaSrPI", "space_group": "R3m", "property": "band gap", "method": {"name": "HSE06, without phonons or spin–orbit coupling, but for the values that name the coupling", "program": "dft", "known_error": "In our tests on 150 semiconductors to which it gave 1 to 4 eV, HSE06 missed the measured gap by 0.3 eV on average, and was up to about 1 eV too narrow in ionic ones."}, "notes": ["The change that spin–orbit coupling makes to the gap is from HSE06 made self-consistent with it.", "Coordinates of k are in the reciprocal axes of the conventional cell."], "structure": {"cell": {"a": 4.612, "c": 24.058}, "sites": [["Ba", "3a", 0, 0, 0], ["Sr", "3a", 0, 0, 0.4655], ["P", "3a", 0, 0, 0.7367], ["I", "3a", 0, 0, 0.2278]], "relaxed_in": "r²SCAN+rVV10", "starting_structure": "a calculated one from the Open Quantum Materials Database"}, "values": {"band_gap_eV": 2.13, "gap_type": "direct", "valence_top_at": "zone-boundary point k = (0, 0.5, 1)", "conduction_bottom_at": "zone-boundary point k = (0, 0.5, 1)", "least_direct_gap_eV": 2.13, "band_gap_with_spin_orbit_eV": 2.09, "gap_type_with_spin_orbit": "indirect", "least_direct_gap_with_spin_orbit_eV": 2.12}, "ground_state": {"method": "r²SCAN+rVV10", "program": "dft", "energy_above_hull_meV_per_atom": 6, "band_gap_eV": 1.67, "band_gap_with_spin_orbit_eV": 1.66, "magnetic_order": "none"}, "notes_on_the_results": {"notes": ["The valence bands are as high at Γ, to within 0.01 eV."]}, "run_times": {"this_property": ["HSE06 single point with band energies (4 atoms, 64 k-points, bands at 3 k-points): 15 s on 16 vCPUs (Intel Xeon).", "HSE06 single point (4 atoms, 32 k-points): 10 s on 16 vCPUs (Intel Xeon).", "HSE06+SOC single point (4 atoms, 32 k-points): 35 s on 16 vCPUs (Intel Xeon).", "Together these used 16 vCPU-minutes."]}}